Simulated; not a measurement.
{"formula": "CaTa2O6", "space_group": "P4_2/mnm", "property": "refractive index and optical absorption", "method": {"name": "r²SCAN by independent particles, moved to HSE06's gap, without excitons, local fields, phonons or spin–orbit coupling", "program": "dft", "known_error": "In our tests on 54 crystals with direct gaps over 1.2 eV, it missed the refractive index measured below the gap by 3% on average, while Abbe numbers were about a quarter too high, and absorption near the edge was often only half the measured."}, "notes": ["The onsets share the error of HSE06's gap. In our tests on 35 oxides of early transition metals to which it gave over 4 eV, HSE06's gap was always wider than the measured one, mostly an edge of absorption, by 1.0 eV on average.", "The remaining notes are on the crystal's structure and ground state.", "In a wide-gap oxide of Ti, V, Nb, Ta, Mo or W, the gap in r²SCAN is typically 0 to 15% below the measured edge of absorption, by our tests."], "structure": {"cell": {"a": 4.864, "c": 9.561}, "sites": [["Ca", "2a", 0, 0, 0], ["Ta", "4e", 0, 0, 0.3327], ["O", "4f", 0.3246, 0.3246, 0], ["O", "8j", 0.2874, 0.2874, 0.3084]], "relaxed_in": "r²SCAN", "starting_structure": "a guess, made by putting other elements into another crystal's structure, and relaxing or resizing it with learned potentials"}, "values": {"refractive_index_at_long_wavelengths": 2.09, "electronic_permittivity": 4.37, "refractive_index_at_589_nm": 2.14, "refractive_index_at_589_nm_by_polarisation": {"across c": 2.14, "along c": 2.16}, "birefringence_at_long_wavelengths": 0.031, "birefringence_at_589_nm": 0.025, "abbe_number": 28, "onset_of_direct_absorption_at_1_per_μm_eV": 4.63, "onset_above_band_gap_eV": 0.47, "onset_of_direct_absorption_at_10_per_μm_eV": 5.0, "direct_absorption_at_589_nm_per_μm": 0, "efficiency_of_an_ideal_solar_cell_0.5_μm_thick_by_direct_absorption_percent": 0.0}, "ground_state": {"method": "r²SCAN", "program": "dft", "energy_above_hull_meV_per_atom": 75, "magnetic_order": "none"}, "notes_on_the_results": {"notes": ["Every transition is moved up by 1.02 eV, which makes the least direct gap 4.16 eV, as in HSE06. That is also its band gap.", "The transition across r²SCAN's least direct gap, at Γ, is forbidden or nearly so: its Kane energy 2|p|²/m is under 0.01 eV. The first transition at that point whose mean Kane energy is 1 eV or more lies 0.82 eV higher.", "Direct absorption that is under 1 per μm, but can still matter in a thick piece, begins at the least direct gap of 4.16 eV.", "Up to 11 eV, the mean ε₂, smoothed by 0.1 eV, has a peak of 6.4 at 7.2 eV.", "The remaining notes are on the crystal's structure and ground state.", "The crystal lies 75 meV per atom above another structure of this formula, a measured one (COD 9012587) in space group Pnma."]}, "run_times": {"this_property": ["HSE06 single point (18 atoms, 32 k-points): 12 s on 16 vCPUs (AMD EPYC).", "r²SCAN single point with independent-particle optics (18 atoms, 64 k-points, 153 bands, k·p interpolation between the k-points): 66 s on 4 vCPUs (AMD EPYC).", "r²SCAN single point with independent-particle optics (18 atoms, 64 k-points, 1 k-point for the optics, 58 empty bands): 14 s on 4 vCPUs (AMD EPYC).", "Together these used 8.5 vCPU-minutes."]}}